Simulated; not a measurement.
{"step": "TiCl4* + AlCl2* → AlCl3* + TiCl3*", "face": "Al₃Ti(110)", "about": "Part of a network of reactions for the thermal atomic layer deposition of Al3Ti on itself. The slab was cut from the crystal at rev-vdW-DF2's lattice (a = 3.833, c = 8.610 Å), and is 8.1 Å thick, with its lowest 57% of atoms held and Al outermost. In rev-vdW-DF2 it had the lowest surface energy of 23 endings of 9 low-index faces that aren't polar, each in its smallest cell, at chemical potentials midway between those of the film's equilibria with its two neighbouring solids. In rev-vdW-DF2's tests of this slab with Cl, CO and an adatom, a finer k-mesh than the energies' moved an energy of adsorption by up to 0.03 eV (1.9%), a wider cell (where the site was the same) by 0.007 eV (0.5%), and more held layers by 0.07 eV (4.5%), where the percentages are of those energies' mean size.", "method": "Plane-wave PAW DFT in our DFT code. rev-vdW-DF2 made the structures and vibrations, from starts that learned potentials proposed, and r²SCAN+rVV10, optB88-vdW and RPBE are single points on those structures. optB88-vdW is close kin to rev-vdW-DF2, so their agreement shows little, and RPBE has no dispersion, so it binds large fragments too weakly. A star marks what is adsorbed. Each fragment is alone in its cell on a clean face, where a film that grows is crowded and rough. Energies are electronic, with no zero-point energy unless they say so. The slab is Al66Ti18, with its lowest 48 atoms held, in a cell of 1.40 nm² by 25 Å, with a dipole correction. Its k-mesh is 2×2 shifted for structures and 3×3 shifted for energies, which are extrapolated from a Gaussian smearing of 0.2 eV. Each energy had a search for lower electronic states. rev-vdW-DF2's also tested for a magnet, and the other methods have spin only where it found one. Wavenumbers are with the slab held still, so by the reduced mass the stretch of a bond to one of its atoms is too low, by up to about half where that atom is much the lighter. Reactants and products are each at their lowest found, and apart, from runs that aren't among those timed here. For a metal complex that any cycle doses, a whole silane, H2, O2, O3 and N2O, that is only among the forms in which it lands from the gas. Atoms count as bonded within 1.22 times the sum of their covalent radii plus 0.1 Å, and hollows of different stacking aren't told apart.", "search": "The learned potential PET-MAD began 18 scans and 40 guesses with the bonds half made, and refined the lowest, which it also tried at 24 other places. Another learned potential climbed from 32 copies of the lowest tops. DFT tried 3 of the lowest paths, and a lower one may exist. Moves between sites and conformers are taken to be faster than the step. One calculator jumped between all these structures, which is the likely cause of any warning on its trajectory's energy.", "known_errors": ["Against 15 barriers of small molecules on Ru, Rh, Ir and NiAl, derived from measurements (three are those of functionals that match molecular beams, one of them RPBE), the mean absolute error was 0.41 eV (46% of the mean size) in rev-vdW-DF2, 0.50 (55%) in r²SCAN+rVV10, 0.35 (39%) in optB88-vdW and 0.16 (18%) in RPBE. On average rev-vdW-DF2 put the 7 from the gas 0.56 eV (77%) too low, the 5 splittings on the surface 0.29 eV (31%) too low and the 3 recombinations 0.28 eV (22%) too high. In rev-vdW-DF2, 29 differences between them of over 0.2 eV (0.87 on average) were 58% off, and 86% had the right sign. So rev-vdW-DF2 missed our pass mark (0.2 eV and 25%, with differences under 50% off and 85% right in sign). RPBE met it. Trends between faces are barely tested. No measured case had a halogen, a precursor or a large ligand, or was on Mo or a silicide.", "In all 26 whole reactions that were checked against tabulated enthalpies (of metal halides, carbonyls and RuO₄), all four methods put the way from the gaseous precursor to the film too far uphill, by a mean 1.6 to 1.9 eV a molecule (47% to 57% of the mean size). Their spread doesn't show this error, and how it's shared among the steps is unknown.", "A random 162 steps were searched again on PET-MAD alone, about three times as hard and from another seed. In rev-vdW-DF2 its top was over 0.1 eV lower (about 14% of a typical barrier) in 24, and that much higher in 11. Only 10 of the lower ones were converged saddles that lead to the products, and those were at most 0.5 eV lower.", "As a test of the program alone, VASP made r²SCAN+rVV10 single points on the same structures for 1099 steps of smaller fragments without spin. Its barriers differed from our DFT code's by a mean 0.004 eV (0.6% of their mean size), and by at most 0.03."], "outcome": "The top is a saddle that was converged on DFT's forces, with a negative curvature along its mode. DFT relaxations from its two sides gave the structures before and after it. Those could stop at 0.05 eV/Å, so either may be a shelf and no true minimum.", "top_above_the_reactants_eV": {"rev-vdW-DF2": 0.38, "r²SCAN+rVV10": 0.33, "optB88-vdW": 0.38, "RPBE": 0.45, "range": "0.12 eV, 31% of their mean size (0.05 eV without RPBE)"}, "reaction_energy_eV": {"rev-vdW-DF2": 0.2, "r²SCAN+rVV10": 0.08, "optB88-vdW": 0.18, "RPBE": 0.1, "range": "0.12 eV, 86% of their mean size (0.12 eV without RPBE)", "signs": "agree"}, "rates": {"about": "By transition-state theory, at kT/h over the highest in free energy of the top and the two sides, with no tunnelling, diffusion or count of equivalent paths. Where two fragments meet, a constant is per site, and is to be multiplied by both coverages. The adsorbate's atoms vibrate harmonically on a rigid slab, with imaginary modes and those under 50 cm⁻¹ raised to that, which understates the entropy of what is loosely bound.", "°C": [200, 300, 400], "forward": {"rev-vdW-DF2_zero_point_change_to_the_top_eV": -0.01, "rev-vdW-DF2_prefactor_over_the_top_at_300_°C_per_s": "2.8e+12", "log10_rate_constant_per_s": {"rev-vdW-DF2": [8.5, 9.2, 9.7], "r²SCAN+rVV10": [9.1, 9.7, 10.1], "optB88-vdW": [8.6, 9.3, 9.7], "RPBE": [7.8, 8.6, 9.2], "range": [1.3, 1.1, 0.9], "range_without_RPBE": [0.6, 0.5, 0.4]}}, "backward": {"rev-vdW-DF2_zero_point_change_to_the_top_eV": 0.0, "rev-vdW-DF2_prefactor_over_the_top_at_300_°C_per_s": "1.3e+12", "log10_rate_constant_per_s": {"rev-vdW-DF2": [10.2, 10.6, 10.8], "r²SCAN+rVV10": [9.5, 9.9, 10.3], "optB88-vdW": [10.1, 10.4, 10.7], "RPBE": [8.4, 9.1, 9.5], "range": [1.8, 1.5, 1.3], "range_without_RPBE": [0.7, 0.7, 0.5]}}}, "in_rev-vdW-DF2": {"apart": {"TiCl4*": "Ti to 4 Al and 1 Ti; Cl to 1 Al (×4)", "AlCl2*": "Al to 4 Al and 1 Ti; Cl to 1 Al", "AlCl3*": "Al to 4 Al and 1 Ti; Cl to 1 Al (×2)", "TiCl3*": "Ti to 4 Al and 1 Ti; Cl to 1 Al (×3)"}, "along_the_path": {"before": {"eV_against_the_top_on_the_structures_mesh": -0.36, "parting_Ti1–Cl2_Å": 2.43, "forming_Cl2–Al6_Å": 3.3, "bonded": "Ti to 4 Al and 1 Ti; Cl to 1 Al (×5); Al to 4 Al and 1 Ti"}, "top": {"eV_against_the_top_on_the_structures_mesh": 0.0, "parting_Ti1–Cl2_Å": 3.44, "forming_Cl2–Al6_Å": 2.31, "bonded": "Ti to 4 Al and 1 Ti; Cl to 1 Al (×6); Al to 4 Al and 1 Ti"}, "after": {"eV_against_the_top_on_the_structures_mesh": -0.16, "parting_Ti1–Cl2_Å": 4.88, "forming_Cl2–Al6_Å": 2.36, "bonded": "Ti to 4 Al and 1 Ti; Cl to 1 Al (×5); Al to 4 Al and 1 Ti"}}, "at_the_top": {"bonds_to_the_slab_Å": {"Ti1–Ti(s)": [2.69], "Ti1–Al(s)": [2.89, 2.95, 2.96, 3.07], "Cl2–Al(s)": [2.61], "Cl3–Al(s)": [2.38], "Cl4–Al(s)": [2.38], "Cl5–Al(s)": [2.52], "Al6–Ti(s)": [2.69], "Al6–Al(s)": [2.85, 2.89, 2.9, 3.04], "Cl7–Al(s)": [2.4], "Cl8–Al(s)": [2.77]}, "own_bonds_Å": {"Ti1–Cl3": 2.4, "Ti1–Cl4": 2.39, "Ti1–Cl5": 2.33, "Cl2–Al6": 2.31, "Al6–Cl7": 2.35, "Al6–Cl8": 2.23}, "bader_charge_e": -2.24, "bader_charges_e": {"Ti1": 1.19, "Cl2": -0.83, "Cl3": -0.74, "Cl4": -0.75, "Cl5": -0.71, "Al6": 1.29, "Cl7": -0.86, "Cl8": -0.83}, "work_function_eV": {"clean": 4.3, "with_it": 4.84}, "d_band_centre_of_the_bonded_atoms_when_clean_eV": 1.23, "moment_of_the_cell_μB": 0.19, "largest_move_of_a_slab_atom_Å": 0.11, "wavenumbers_cm-1": "19i 48 55 61 78 85 95 110 113 124 127 130 154 158 163 169 183 199 281 286 306 339 351 395", "structure_Å": "Ti1 0.00 0.00 1.50; Cl2 -2.08 2.53 2.53; Cl3 1.53 -1.62 2.37; Cl4 1.29 1.79 2.41; Cl5 -1.83 -1.15 2.37; Al6 -2.77 4.43 1.42; Cl7 -1.23 5.91 2.39; Cl8 -4.50 5.29 2.52; Ti(s) -0.10 0.07 -1.19; Al(s) -1.51 -2.09 0.06; Al(s) 1.28 2.26 0.08; Al(s) 1.29 -2.15 0.07; Al(s) -1.50 2.23 0.01; Ti(s) -2.83 4.36 -1.27; Al(s) -1.41 6.55 0.09; Al(s) -4.23 2.23 -0.09; Al(s) -4.23 6.50 0.04"}}, "doubts": ["Some of these results are doubtful; see the notes after them."], "notes_on_the_results": {"doubts": ["TiCl3* has a moment in r²SCAN+rVV10 that differs from rev-vdW-DF2's by over 2 μB, so that energy may include the slab's own magnetism.", "The top has a moment in r²SCAN+rVV10 that differs from rev-vdW-DF2's by over 2 μB, so that energy may include the slab's own magnetism."]}, "run_times": ["a search for a fragment's poses with the learned potential PET-MAD (89 atoms): 658 s on 16 vCPUs (AMD EPYC).", "a search for a step's saddles with the learned potential PET-MAD (92 atoms): 660 s on 16 vCPUs (AMD EPYC).", "rev-vdW-DF2 search for a saddle and its ends in our DFT code, with the learned potential PET-MAD choosing the steps (92 atoms): 4,133 s on 16 vCPUs (Intel Xeon).", "rev-vdW-DF2 relaxation of a slab in our DFT code (84 atoms): 22 s on 16 vCPUs (AMD EPYC).", "rev-vdW-DF2 single point on a slab in our DFT code, with a search for lower electronic states, 3 runs (84 to 92 atoms): 16 to 228 s each on 16 vCPUs (AMD EPYC).", "r²SCAN+rVV10 single point on a slab in our DFT code, with a search for lower electronic states, 2 runs (84 to 92 atoms): 87 to 773 s each on 16 vCPUs (AMD EPYC).", "optB88-vdW single point on a slab in our DFT code, with a search for lower electronic states, 2 runs (84 to 92 atoms): 23 to 262 s each on 16 vCPUs (AMD EPYC).", "RPBE single point on a slab in our DFT code, with a search for lower electronic states, 2 runs (84 to 92 atoms): 21 to 196 s each on 16 vCPUs (AMD EPYC, Intel Xeon).", "searches for saddles and their ends with a learned potential, and not DFT (92 atoms): 27 s on one shared H100.", "rev-vdW-DF2 force constants of an adsorbate by finite differences in our DFT code, 2 runs (92 atoms): 503 to 713 s each on 16 vCPUs (AMD EPYC, Intel Xeon)."]}